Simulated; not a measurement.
{"formula": "Rb2Tl2RhO6", "space_group": "C2/m", "property": "band gap", "method": {"name": "HSE06, without phonons or spin–orbit coupling", "program": "dft", "known_error": "In our one test on a magnet of a 4d or 5d metal HSE06's gap was about 2 eV wider than the measured one, and in 44 magnetic insulators of 3d metals it missed by 0.7 eV on average."}, "notes": ["The least direct gap is taken within one spin.", "Spin–orbit coupling, which is left out, may narrow or close this gap.", "In our tests on 202 insulators with thallium, it took 0.15 eV off the gap in the median, and up to 1.0.", "HSE06 with spin–orbit coupling isn't set up here for magnets.", "An atomic sphere holds only a third to three quarters of a 4d or 5d ion's spin.", "Coordinates of k are in the reciprocal axes of the conventional cell.", "The remaining notes are on the crystal's structure and ground state.", "Without a U, r²SCAN can turn an insulating oxide or halide with moments into a metal.", "The magnetic orders were compared without spin–orbit coupling, which is strong on Rh, and can change which is lowest.", "r²SCAN can give a metal moments that are too large, or that the real one lacks, and can choose the wrong order."], "caution": "Some of these results are doubtful; see the notes after them.", "structure": {"cell": {"a": 5.83, "b": 9.904, "c": 6.724, "beta": 107.05}, "sites": [["Rb", "4g", 0, 0.1704, 0], ["Tl", "4h", 0, 0.3354, 0.5], ["Rh", "2c", 0, 0, 0.5], ["O", "4i", 0.2316, 0, 0.3321], ["O", "8j", 0.2022, 0.1466, 0.6681]], "relaxed_in": "r²SCAN", "starting_structure": "a calculated one from the Alexandria database"}, "values": {"band_gap_eV": 0.48, "gap_type": "indirect", "valence_top_at": "zone-boundary point k = (0, 1, 0)", "conduction_bottom_at": "Γ", "least_direct_gap_eV": 0.74, "least_direct_gap_at": "Γ", "band_gap_with_spin_orbit_eV": null, "sizes_of_the_largest_moments_within_atomic_spheres_μB": {"Rh": 0.62}}, "ground_state": {"method": "r²SCAN", "program": "dft", "energy_above_hull_meV_per_atom": 3, "band_gap_eV": 0.0, "band_gap_with_spin_orbit_eV": 0.0, "magnetic_order": "ferromagnetic", "kind_of_order_is_decided_in_this_method": false}, "notes_on_the_results": {"notes": ["Both edges belong to the minority spin.", "HSE06 can hold up moments and open a false gap in a compound of a 4d or 5d metal that is really a metal, as many ruthenates and molybdates are.", "The remaining notes are on the crystal's structure and ground state.", "The magnetic order is undecided, since the lowest states are too close to rank with confidence.", "The ground state's Fermi level lies about 0.4 eV below a gap of about 0.8 eV, with 1 hole between them for every 11 atoms."]}, "run_times": {"this_property": ["HSE06 single point with band energies, 3 runs (11 atoms, 100 k-points, spin-polarised): from 98 s (bands at 5 k-points) to 2.8 min (bands at 11 k-points) on 16 vCPUs (Intel Xeon), summing to 6.7 min.", "PBEsol+U single point, 4 runs (11 atoms, 18 k-points, spin-polarised): 11 to 12 s each on 4 vCPUs (Intel Xeon), summing to 47 s.", "PBEsol+U search for the lowest filling of the orbitals (11 atoms, 18 k-points, spin-polarised, light settings): 63 s on 4 vCPUs (Intel Xeon).", "Together these used 1.9 vCPU-hours."]}}